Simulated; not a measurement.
{"series": "A molecule breaks one of a surface atom's bonds (the proton's relay: none; the surface: Ge(110), with one F on each top Ge atom; the site: 1; the bond: to *GeF (a chain bond); the atom's end groups: F₂; the atom's bonds to the solid: 2; the earlier steps: 1 × F₂)", "what_changes": "the etchant", "about": "These values are gathered from the members' own records, and the series may have further members that aren't given here. A pair of members is compared in the methods that have both. The methods disagree on it if two put it in opposite orders, each by more than any stated margin, and it's otherwise too close to tell if one is within that margin. Signs are counted likewise. A percentage is null where the mean size is within the margin. Agreement between methods doesn't show that they're right.", "quantities": [{"quantity": "the barrier from the lowest earlier minimum on the surface to the saddle, in eV", "methods_and_checks": [{"for": ["F₂"], "about": "Plane-wave PAW DFT on slabs in VASP 6.6.1, with no zero-point terms. A learned potential proposed the structures, r²SCAN+rVV10 converged them, and any other method is a single point on those. Where 17 saddles from the same search were set against experiments, mostly for small molecules on silicon and metals, r²SCAN+rVV10's energy from the gas was off by 0.38 eV on average (70% of their mean size), and too low in 16. Against seven measured activation energies of eliminations from silanes, halodisilanes and germanes in the gas, r²SCAN+rVV10 with zero-point terms was off by 0.18 eV on average (8%), and missed our mark on the changes between like reactions (0.28 eV off, or about 100% of their mean size). On those molecules ωB97M-V (7%) and CCSD(T) (5%) met our marks. The highest step of one atom's removal didn't predict the measured activation energies of eight whole etches of Si and SiO₂, and missed our mark. Three of those, all by halogens or their atoms, had a stage for which no path to a stable product was found, and the other five were off by 0.8 eV on average (about 80%). These checks, and any counts of repeated searches, are from calculations in our DFT code, another code. The quickest 26 of 28 steps that were searched afresh in both codes had the same sort of outcome, though in one a search found only a part of the path. Their r²SCAN+rVV10 barriers and other energies differed by a mean 0.018 eV (under 2%), and by at most 0.05 eV but for two reaction energies (0.13 and 0.28 eV), whose searches probably found different products. The other 2 weren't compared. RPBE has no dispersion term, so can put a state that dispersion binds, as it does a large adsorbed molecule, far too high. The methods' agreement is therefore also counted without it."}, {"for": ["HCl", "HF", "H₂O"], "about": "Plane-wave PAW DFT on slabs in VASP 6.6.1, with no zero-point terms. A learned potential proposed the structures, r²SCAN+rVV10 converged them, and any other method is a single point on those. Where 17 saddles from the same search were set against experiments, mostly for small molecules on silicon and metals, r²SCAN+rVV10's energy from the gas was off by 0.38 eV on average (70% of their mean size), and too low in 16. Against seven measured activation energies of eliminations from silanes, halodisilanes and germanes in the gas, r²SCAN+rVV10 with zero-point terms was off by 0.18 eV on average (8%), and missed our mark on the changes between like reactions (0.28 eV off, or about 100% of their mean size). On those molecules ωB97M-V (7%) and CCSD(T) (5%) met our marks. The highest step of one atom's removal didn't predict the measured activation energies of eight whole etches of Si and SiO₂, and missed our mark. Three of those, all by halogens or their atoms, had a stage for which no path to a stable product was found, and the other five were off by 0.8 eV on average (about 80%). These checks, and any counts of repeated searches, are from calculations in our DFT code, another code. The quickest 26 of 28 steps that were searched afresh in both codes had the same sort of outcome, though in one a search found only a part of the path. Their r²SCAN+rVV10 barriers and other energies differed by a mean 0.018 eV (under 2%), and by at most 0.05 eV but for two reaction energies (0.13 and 0.28 eV), whose searches probably found different products. The other 2 weren't compared. RPBE has no dispersion term, so can put a state that dispersion binds, as it does a large adsorbed molecule, far too high. The methods' agreement is therefore also counted without it. A value “on a cluster” is a hybrid's on the slab, corrected to the named method on a cluster that is cut from it, and so isn't independent of that hybrid's."}]}, {"quantity": "the largest rise on the whole way from the reactants to the products, any desorption included, in eV", "methods_and_checks": [{"for": ["F₂"], "about": "Plane-wave PAW DFT on slabs in VASP 6.6.1, with no zero-point terms. A learned potential proposed the structures, r²SCAN+rVV10 converged them, and any other method is a single point on those. Where 17 saddles from the same search were set against experiments, mostly for small molecules on silicon and metals, r²SCAN+rVV10's energy from the gas was off by 0.38 eV on average (70% of their mean size), and too low in 16. Against seven measured activation energies of eliminations from silanes, halodisilanes and germanes in the gas, r²SCAN+rVV10 with zero-point terms was off by 0.18 eV on average (8%), and missed our mark on the changes between like reactions (0.28 eV off, or about 100% of their mean size). On those molecules ωB97M-V (7%) and CCSD(T) (5%) met our marks. The highest step of one atom's removal didn't predict the measured activation energies of eight whole etches of Si and SiO₂, and missed our mark. Three of those, all by halogens or their atoms, had a stage for which no path to a stable product was found, and the other five were off by 0.8 eV on average (about 80%). These checks, and any counts of repeated searches, are from calculations in our DFT code, another code. The quickest 26 of 28 steps that were searched afresh in both codes had the same sort of outcome, though in one a search found only a part of the path. Their r²SCAN+rVV10 barriers and other energies differed by a mean 0.018 eV (under 2%), and by at most 0.05 eV but for two reaction energies (0.13 and 0.28 eV), whose searches probably found different products. The other 2 weren't compared. RPBE has no dispersion term, so can put a state that dispersion binds, as it does a large adsorbed molecule, far too high. The methods' agreement is therefore also counted without it."}, {"for": ["HCl", "HF", "H₂O"], "about": "Plane-wave PAW DFT on slabs in VASP 6.6.1, with no zero-point terms. A learned potential proposed the structures, r²SCAN+rVV10 converged them, and any other method is a single point on those. Where 17 saddles from the same search were set against experiments, mostly for small molecules on silicon and metals, r²SCAN+rVV10's energy from the gas was off by 0.38 eV on average (70% of their mean size), and too low in 16. Against seven measured activation energies of eliminations from silanes, halodisilanes and germanes in the gas, r²SCAN+rVV10 with zero-point terms was off by 0.18 eV on average (8%), and missed our mark on the changes between like reactions (0.28 eV off, or about 100% of their mean size). On those molecules ωB97M-V (7%) and CCSD(T) (5%) met our marks. The highest step of one atom's removal didn't predict the measured activation energies of eight whole etches of Si and SiO₂, and missed our mark. Three of those, all by halogens or their atoms, had a stage for which no path to a stable product was found, and the other five were off by 0.8 eV on average (about 80%). These checks, and any counts of repeated searches, are from calculations in our DFT code, another code. The quickest 26 of 28 steps that were searched afresh in both codes had the same sort of outcome, though in one a search found only a part of the path. Their r²SCAN+rVV10 barriers and other energies differed by a mean 0.018 eV (under 2%), and by at most 0.05 eV but for two reaction energies (0.13 and 0.28 eV), whose searches probably found different products. The other 2 weren't compared. RPBE has no dispersion term, so can put a state that dispersion binds, as it does a large adsorbed molecule, far too high. The methods' agreement is therefore also counted without it. A value “on a cluster” is a hybrid's on the slab, corrected to the named method on a cluster that is cut from it, and so isn't independent of that hybrid's."}]}, {"quantity": "the saddle's energy from the gas, in eV", "methods_and_checks": [{"for": ["F₂"], "about": "Plane-wave PAW DFT on slabs in VASP 6.6.1, with no zero-point terms. A learned potential proposed the structures, r²SCAN+rVV10 converged them, and any other method is a single point on those. Where 17 saddles from the same search were set against experiments, mostly for small molecules on silicon and metals, r²SCAN+rVV10's energy from the gas was off by 0.38 eV on average (70% of their mean size), and too low in 16. Against seven measured activation energies of eliminations from silanes, halodisilanes and germanes in the gas, r²SCAN+rVV10 with zero-point terms was off by 0.18 eV on average (8%), and missed our mark on the changes between like reactions (0.28 eV off, or about 100% of their mean size). On those molecules ωB97M-V (7%) and CCSD(T) (5%) met our marks. The highest step of one atom's removal didn't predict the measured activation energies of eight whole etches of Si and SiO₂, and missed our mark. Three of those, all by halogens or their atoms, had a stage for which no path to a stable product was found, and the other five were off by 0.8 eV on average (about 80%). These checks, and any counts of repeated searches, are from calculations in our DFT code, another code. The quickest 26 of 28 steps that were searched afresh in both codes had the same sort of outcome, though in one a search found only a part of the path. Their r²SCAN+rVV10 barriers and other energies differed by a mean 0.018 eV (under 2%), and by at most 0.05 eV but for two reaction energies (0.13 and 0.28 eV), whose searches probably found different products. The other 2 weren't compared. RPBE has no dispersion term, so can put a state that dispersion binds, as it does a large adsorbed molecule, far too high. The methods' agreement is therefore also counted without it."}, {"for": ["HCl", "HF", "H₂O"], "about": "Plane-wave PAW DFT on slabs in VASP 6.6.1, with no zero-point terms. A learned potential proposed the structures, r²SCAN+rVV10 converged them, and any other method is a single point on those. Where 17 saddles from the same search were set against experiments, mostly for small molecules on silicon and metals, r²SCAN+rVV10's energy from the gas was off by 0.38 eV on average (70% of their mean size), and too low in 16. Against seven measured activation energies of eliminations from silanes, halodisilanes and germanes in the gas, r²SCAN+rVV10 with zero-point terms was off by 0.18 eV on average (8%), and missed our mark on the changes between like reactions (0.28 eV off, or about 100% of their mean size). On those molecules ωB97M-V (7%) and CCSD(T) (5%) met our marks. The highest step of one atom's removal didn't predict the measured activation energies of eight whole etches of Si and SiO₂, and missed our mark. Three of those, all by halogens or their atoms, had a stage for which no path to a stable product was found, and the other five were off by 0.8 eV on average (about 80%). These checks, and any counts of repeated searches, are from calculations in our DFT code, another code. The quickest 26 of 28 steps that were searched afresh in both codes had the same sort of outcome, though in one a search found only a part of the path. Their r²SCAN+rVV10 barriers and other energies differed by a mean 0.018 eV (under 2%), and by at most 0.05 eV but for two reaction energies (0.13 and 0.28 eV), whose searches probably found different products. The other 2 weren't compared. RPBE has no dispersion term, so can put a state that dispersion binds, as it does a large adsorbed molecule, far too high. The methods' agreement is therefore also counted without it. A value “on a cluster” is a hybrid's on the slab, corrected to the named method on a cluster that is cut from it, and so isn't independent of that hybrid's."}], "members": [{"member": "F₂", "note": "Its own record lists a doubt. A search for the etchant's first reaction there has a record of its own. Earlier steps pressed their atoms into a tight place, and the value includes the relief of any strain there. In its product one of the etchant's halogens bridges two atoms. Its molecule's second half binds only later, and may well land elsewhere.", "r²SCAN+rVV10": -0.14, "HSE06-D3(BJ)": 0.11, "rev-vdW-DF2": -0.14, "RPBE": 0.14}, {"member": "HCl", "note": "Earlier steps pressed their atoms into a tight place, and the value includes the relief of any strain there.", "r²SCAN+rVV10": 0.96, "HSE06-D3(BJ)": 1.22, "rev-vdW-DF2": 0.59, "RPBE": 1.33, "ωB97M-V on a cluster": 1.34}, {"member": "HF", "note": "Earlier steps pressed their atoms into a tight place, and the value includes the relief of any strain there.", "r²SCAN+rVV10": 0.95, "HSE06-D3(BJ)": 1.25, "rev-vdW-DF2": 0.75, "RPBE": 1.39, "ωB97M-V on a cluster": 1.22}, {"member": "H₂O", "note": "Earlier steps pressed their atoms into a tight place, and the value includes the relief of any strain there.", "r²SCAN+rVV10": 0.2, "HSE06-D3(BJ)": 0.52, "rev-vdW-DF2": 0.3, "RPBE": 1.17, "ωB97M-V on a cluster": 0.48}], "agreement": {"margin": 0.03, "all methods but RPBE and ωB97M-V on a cluster": {"on_each_member's_sign": {"agree": 3, "disagree": 1}, "on_each_pair's_order": {"agree": 5, "disagree": 0, "too_close_to_tell": 1}}, "all methods": {"on_each_member's_sign": {"agree": 3, "disagree": 1}, "on_each_pair's_order": {"agree": 5, "disagree": 1}}, "HSE06-D3(BJ) against r²SCAN+rVV10": {"on_each_member's_sign": {"agree": 3, "disagree": 1}, "on_each_pair's_order": {"agree": 5, "disagree": 0, "too_close_to_tell": 1}, "mean_difference": 0.283, "mean_absolute_difference_as_percent_of_the_mean_size": 50.2, "mean_absolute_difference_in_changes_between_members_as_percent_of_their_mean_size": 6.2}, "rev-vdW-DF2 against r²SCAN+rVV10": {"on_each_member's_sign": {"agree": 4, "disagree": 0}, "on_each_pair's_order": {"agree": 5, "disagree": 0, "too_close_to_tell": 1}, "mean_difference": -0.117, "mean_absolute_difference_as_percent_of_the_mean_size": 29.8, "mean_absolute_difference_in_changes_between_members_as_percent_of_their_mean_size": 39.8}, "RPBE against r²SCAN+rVV10": {"on_each_member's_sign": {"agree": 3, "disagree": 1}, "on_each_pair's_order": {"agree": 5, "disagree": 0, "too_close_to_tell": 1}, "mean_difference": 0.515, "mean_absolute_difference_as_percent_of_the_mean_size": 91.6, "mean_absolute_difference_in_changes_between_members_as_percent_of_their_mean_size": 52.8}, "ωB97M-V on a cluster against r²SCAN+rVV10": {"on_each_member's_sign": {"agree": 3, "disagree": 0}, "on_each_pair's_order": {"agree": 2, "disagree": 0, "too_close_to_tell": 1}, "mean_difference": 0.31, "mean_absolute_difference_as_percent_of_the_mean_size": 44.1, "mean_absolute_difference_in_changes_between_members_as_percent_of_their_mean_size": 14.5}}}, {"quantity": "the adsorption energy, in eV", "methods_and_checks": [{"for": ["F₂"], "about": "Plane-wave PAW DFT on slabs in VASP 6.6.1, with no zero-point terms. A learned potential proposed the structures, r²SCAN+rVV10 converged them, and any other method is a single point on those. Where 17 saddles from the same search were set against experiments, mostly for small molecules on silicon and metals, r²SCAN+rVV10's energy from the gas was off by 0.38 eV on average (70% of their mean size), and too low in 16. Against seven measured activation energies of eliminations from silanes, halodisilanes and germanes in the gas, r²SCAN+rVV10 with zero-point terms was off by 0.18 eV on average (8%), and missed our mark on the changes between like reactions (0.28 eV off, or about 100% of their mean size). On those molecules ωB97M-V (7%) and CCSD(T) (5%) met our marks. The highest step of one atom's removal didn't predict the measured activation energies of eight whole etches of Si and SiO₂, and missed our mark. Three of those, all by halogens or their atoms, had a stage for which no path to a stable product was found, and the other five were off by 0.8 eV on average (about 80%). These checks, and any counts of repeated searches, are from calculations in our DFT code, another code. The quickest 26 of 28 steps that were searched afresh in both codes had the same sort of outcome, though in one a search found only a part of the path. Their r²SCAN+rVV10 barriers and other energies differed by a mean 0.018 eV (under 2%), and by at most 0.05 eV but for two reaction energies (0.13 and 0.28 eV), whose searches probably found different products. The other 2 weren't compared. RPBE has no dispersion term, so can put a state that dispersion binds, as it does a large adsorbed molecule, far too high. The methods' agreement is therefore also counted without it."}, {"for": ["HCl", "HF", "H₂O"], "about": "Plane-wave PAW DFT on slabs in VASP 6.6.1, with no zero-point terms. A learned potential proposed the structures, r²SCAN+rVV10 converged them, and any other method is a single point on those. Where 17 saddles from the same search were set against experiments, mostly for small molecules on silicon and metals, r²SCAN+rVV10's energy from the gas was off by 0.38 eV on average (70% of their mean size), and too low in 16. Against seven measured activation energies of eliminations from silanes, halodisilanes and germanes in the gas, r²SCAN+rVV10 with zero-point terms was off by 0.18 eV on average (8%), and missed our mark on the changes between like reactions (0.28 eV off, or about 100% of their mean size). On those molecules ωB97M-V (7%) and CCSD(T) (5%) met our marks. The highest step of one atom's removal didn't predict the measured activation energies of eight whole etches of Si and SiO₂, and missed our mark. Three of those, all by halogens or their atoms, had a stage for which no path to a stable product was found, and the other five were off by 0.8 eV on average (about 80%). These checks, and any counts of repeated searches, are from calculations in our DFT code, another code. The quickest 26 of 28 steps that were searched afresh in both codes had the same sort of outcome, though in one a search found only a part of the path. Their r²SCAN+rVV10 barriers and other energies differed by a mean 0.018 eV (under 2%), and by at most 0.05 eV but for two reaction energies (0.13 and 0.28 eV), whose searches probably found different products. The other 2 weren't compared. RPBE has no dispersion term, so can put a state that dispersion binds, as it does a large adsorbed molecule, far too high. The methods' agreement is therefore also counted without it. A value “on a cluster” is a hybrid's on the slab, corrected to the named method on a cluster that is cut from it, and so isn't independent of that hybrid's."}]}, {"quantity": "the reaction energy, in eV", "methods_and_checks": [{"for": ["F₂"], "about": "Plane-wave PAW DFT on slabs in VASP 6.6.1, with no zero-point terms. A learned potential proposed the structures, r²SCAN+rVV10 converged them, and any other method is a single point on those. Where 17 saddles from the same search were set against experiments, mostly for small molecules on silicon and metals, r²SCAN+rVV10's energy from the gas was off by 0.38 eV on average (70% of their mean size), and too low in 16. Against seven measured activation energies of eliminations from silanes, halodisilanes and germanes in the gas, r²SCAN+rVV10 with zero-point terms was off by 0.18 eV on average (8%), and missed our mark on the changes between like reactions (0.28 eV off, or about 100% of their mean size). On those molecules ωB97M-V (7%) and CCSD(T) (5%) met our marks. The highest step of one atom's removal didn't predict the measured activation energies of eight whole etches of Si and SiO₂, and missed our mark. Three of those, all by halogens or their atoms, had a stage for which no path to a stable product was found, and the other five were off by 0.8 eV on average (about 80%). These checks, and any counts of repeated searches, are from calculations in our DFT code, another code. The quickest 26 of 28 steps that were searched afresh in both codes had the same sort of outcome, though in one a search found only a part of the path. Their r²SCAN+rVV10 barriers and other energies differed by a mean 0.018 eV (under 2%), and by at most 0.05 eV but for two reaction energies (0.13 and 0.28 eV), whose searches probably found different products. The other 2 weren't compared. RPBE has no dispersion term, so can put a state that dispersion binds, as it does a large adsorbed molecule, far too high. The methods' agreement is therefore also counted without it."}, {"for": ["HCl", "HF", "H₂O"], "about": "Plane-wave PAW DFT on slabs in VASP 6.6.1, with no zero-point terms. A learned potential proposed the structures, r²SCAN+rVV10 converged them, and any other method is a single point on those. Where 17 saddles from the same search were set against experiments, mostly for small molecules on silicon and metals, r²SCAN+rVV10's energy from the gas was off by 0.38 eV on average (70% of their mean size), and too low in 16. Against seven measured activation energies of eliminations from silanes, halodisilanes and germanes in the gas, r²SCAN+rVV10 with zero-point terms was off by 0.18 eV on average (8%), and missed our mark on the changes between like reactions (0.28 eV off, or about 100% of their mean size). On those molecules ωB97M-V (7%) and CCSD(T) (5%) met our marks. The highest step of one atom's removal didn't predict the measured activation energies of eight whole etches of Si and SiO₂, and missed our mark. Three of those, all by halogens or their atoms, had a stage for which no path to a stable product was found, and the other five were off by 0.8 eV on average (about 80%). These checks, and any counts of repeated searches, are from calculations in our DFT code, another code. The quickest 26 of 28 steps that were searched afresh in both codes had the same sort of outcome, though in one a search found only a part of the path. Their r²SCAN+rVV10 barriers and other energies differed by a mean 0.018 eV (under 2%), and by at most 0.05 eV but for two reaction energies (0.13 and 0.28 eV), whose searches probably found different products. The other 2 weren't compared. RPBE has no dispersion term, so can put a state that dispersion binds, as it does a large adsorbed molecule, far too high. The methods' agreement is therefore also counted without it. A value “on a cluster” is a hybrid's on the slab, corrected to the named method on a cluster that is cut from it, and so isn't independent of that hybrid's."}], "members": [{"member": "F₂", "note": "Its own record lists a doubt. A search for the etchant's first reaction there has a record of its own. Earlier steps pressed their atoms into a tight place, and the value includes the relief of any strain there. It's to the lowest product found. The path's own is -6.06 eV in r²SCAN+rVV10.", "r²SCAN+rVV10": -6.39, "HSE06-D3(BJ)": -6.05, "rev-vdW-DF2": -5.86, "RPBE": -5.01}, {"member": "HCl", "note": "Earlier steps pressed their atoms into a tight place, and the value includes the relief of any strain there. It's to the lowest product found. The path's own is -0.38 eV in r²SCAN+rVV10.", "r²SCAN+rVV10": -0.47, "HSE06-D3(BJ)": -0.29, "rev-vdW-DF2": -0.29, "RPBE": 0.59}, {"member": "HF", "note": "Earlier steps pressed their atoms into a tight place, and the value includes the relief of any strain there.", "r²SCAN+rVV10": -0.51, "HSE06-D3(BJ)": -0.23, "rev-vdW-DF2": -0.27, "RPBE": 0.41, "ωB97M-V on a cluster": -0.48}, {"member": "H₂O", "note": "Earlier steps pressed their atoms into a tight place, and the value includes the relief of any strain there. It's to the lowest product found. The path's own is -0.56 eV in r²SCAN+rVV10. ", "r²SCAN+rVV10": -0.64, "HSE06-D3(BJ)": -0.39, "rev-vdW-DF2": -0.37, "RPBE": 0.49}], "agreement": {"margin": 0.03, "all methods but RPBE and ωB97M-V on a cluster": {"on_each_member's_sign": {"agree": 4, "disagree": 0}, "on_each_pair's_order": {"agree": 5, "disagree": 1}}, "all methods": {"on_each_member's_sign": {"agree": 1, "disagree": 3}, "on_each_pair's_order": {"agree": 4, "disagree": 2}}, "HSE06-D3(BJ) against r²SCAN+rVV10": {"on_each_member's_sign": {"agree": 4, "disagree": 0}, "on_each_pair's_order": {"agree": 5, "disagree": 1}, "mean_difference": 0.262, "mean_absolute_difference_as_percent_of_the_mean_size": 13.1, "mean_absolute_difference_in_changes_between_members_as_percent_of_their_mean_size": 2.9}, "rev-vdW-DF2 against r²SCAN+rVV10": {"on_each_member's_sign": {"agree": 4, "disagree": 0}, "on_each_pair's_order": {"agree": 5, "disagree": 0, "too_close_to_tell": 1}, "mean_difference": 0.305, "mean_absolute_difference_as_percent_of_the_mean_size": 15.2, "mean_absolute_difference_in_changes_between_members_as_percent_of_their_mean_size": 6.0}, "RPBE against r²SCAN+rVV10": {"on_each_member's_sign": {"agree": 1, "disagree": 3}, "on_each_pair's_order": {"agree": 5, "disagree": 1}, "mean_difference": 1.12, "mean_absolute_difference_as_percent_of_the_mean_size": 56.1, "mean_absolute_difference_in_changes_between_members_as_percent_of_their_mean_size": 8.1}}}]}